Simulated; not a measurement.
{"property": "core-level binding energies and their shifts (XPS)", "surface": "Si(111), with one OH on each top Si atom", "species": "HfCl4 (hafnium tetrachloride), adsorbed whole. Its Hf is bonded to 2 O of the surface. It accepts 4 hydrogen bonds.", "structure_from": "r²SCAN+rVV10 in our DFT code relaxed it, after a search with a learned potential. It's the lowest structure found in which the adsorbate stays whole, and its reactions, which may lead lower, weren't searched for. In that functional it lies at -1.14 eV from the clean slab and the free adsorbate.", "series": ["Core levels after adsorption of the compounds MCl4 on Si(111), with one OH on each top Si atom, changing the central atom M", "Core levels after adsorption of HfCl4 on Si(111), changing how the surface is ended"], "slab": "The slab was cut from the bulk crystal, with 3 bilayers and an H-capped back. The lowest bilayer and its H are held. The best arrangements from annealing with the learned potential PET-MAD-S were at most 0.01 eV lower in DFT. Here its cell has 54 Si, 18 H, 9 O, Hf and 4 Cl in all, on 1.15 nm², which makes 0.87 of the added species per nm². The full, ordered layer is an idealised ending.", "definition": "A binding energy is the energy that takes one electron out of that atom's core shell, with the other electrons relaxed and the nuclei held, as in the main line of an X-ray photoelectron spectrum (XPS). It counts from the clean face's vacuum level, with the substrate's own lines held where they are on the clean face, as spectra are aligned in practice. A measured spectrum counts from the sample's Fermi level, and so lies several eV lower, so it's the distances between the lines here, the substrate's included, that compare with one. A shift is this line less the other, so that a positive one is a higher binding energy. Its initial-state part is the change in the depth of the shell's Kohn–Sham level without a hole, and its final-state part is the rest, which is negative where the hole is better screened. Satellites, multiplets and vibrations are left out.", "method": "Plane-wave PAW DFT in VASP 6.6.1, in r²SCAN, HSE06 and PBEsol, all on that one structure, with a cutoff of 450 eV, real-space projectors, Gaussian smearing of 0.05 eV, a shifted 2×2 mesh, and the Coulomb kernel cut off across the vacuum. The PAW files are Si_GW, H, O, Hf_sv_GW and Cl_GW. Each energy is the difference of two self-consistent total energies, with and without the hole (ΔSCF). The hole is spherical and has no spin, and the rest of the core is frozen. The runs have no spin. The electron leaves the slab. Our own classical correction turns the thin slab, with a hole in every cell, into a thick solid with one hole. It treats the hole as a charge in a layered dielectric (after Komsa and Pasquarello, Phys. Rev. Lett. 110, 095505, 2013), whose permittivity is the slab's own answer to a field in r²SCAN. With a hole the bands' fillings are held, with few or no empty bands, so VASP's warnings of too few bands and of their order are expected. The energy is minimised until a step gains under 3 meV, or for at most 16 steps (twice, if those still gain over 30), in PBEsol from the ground state's orbitals, and then in each other functional from the last one's. That aims at the state which grows out of the ground state, though where the hole pulls an empty level down, electrons can drift into it. HSE06 took one point of that mesh, plus r²SCAN's change from there to the whole mesh. Charges are Bader's, from critic2, and count the hole's own. They're only a rough guide to a shift, since a hole makes its atom's basin swell, and the border between two atoms of one element moves easily. So a species' gain of Bader electrons overstates what the hole draws from the slab, most of all where its atom is bonded to the surface. A bond here is a distance within about 0.4 Å of the sum of two covalent radii.", "scale": "The calculation gives only differences, so each functional is made to match one measured line of each element, which no shift depends on: Hf 4f7/2 at 14.2 eV from the Fermi level in hafnium (as given by the X-Ray Data Booklet), with HSE06 made to match r²SCAN on HfCl4 gas instead; Cl 2p3/2 at 207.39 eV in HCl gas (as given by Beach, 1985); O 1s at 539.9 eV in H2O gas (as given by Ozaki et al., 2016); Si 2p3/2 at 107.1 eV in SiH4 gas (our estimate from the 107.3 eV that Ozaki et al., 2016 give for Si 2p, which we take for the doublet's centre). ", "known_errors": "Our lab check was on bare and ended faces of Si, Ge, diamond and SiC, small organic molecules on Si and Ge, and bare III–V faces. r²SCAN missed 31 measured shifts between two lines of one element in one sample by 0.12 eV on average, or 25% of their mean size (HSE06 by 0.12 eV and PBEsol by 0.14 eV), and by 0.6 at most, and had the right sign in 24 of the 25 of 0.2 eV or more. It missed 6 distances between lines of unlike elements by 0.17 eV on average, or 0.06% (HSE06 by 0.16 eV and PBEsol by 0.24 eV), and by 0.3 at most. In a change of those from one species or surface to another it missed by 0.23 eV, or 25% of the changes' mean size. That met our own marks. It had no case like this one, with such a species on this sort of substrate, so these values' errors may be larger. A transition metal's own line in a compound is less sure: r²SCAN missed 6 measured shifts of Ti, Cr, Fe and Co between gases by 0.45 eV on average, or 18% (HSE06 by 0.30 eV). The scale of Hf is set in a metallic crystal, and carries over to other materials less well. On such scales r²SCAN's binding energies of gases were off from measurements by -0.1 to +0.1 eV for Sn, -1.2 to -0.3 eV for Ti, -1.1 to -0.3 eV for Cr, +0.3 to +0.4 eV for Fe and +0.2 to +0.9 eV for Co (at most 0.3%), and no other element was tested. A distance between such a line and another element's has that error too, and shifts between like compounds should be surer. On the molecules by which we chose the PAW files, r²SCAN's shifts differed on average from those of all-electron PySCF, whose whole core relaxes, by 0.04 eV for Hf (2%; 3 molecules; 0.25 eV in the final-state part alone), 0.09 eV for Cl (3%; 7 molecules; 0.03 eV in the final-state part alone), 0.03 eV for O (2%; 8 molecules; 0.05 eV in the final-state part alone) and 0.18 eV for Si (7%; 6 molecules; 0.11 eV in the final-state part alone). In tests on a few insulators and semiconductors, a line moved by 0.03 eV on average and 0.16 at most with the holes twice as far apart, at the same coverage (21 holes, in PBEsol); by 0.03 eV on average and 0.10 at most with a thicker slab (9 holes, in PBEsol); by 0.01 eV on average and 0.08 at most with a finer k-mesh (15 holes, in PBEsol); by 0.03 eV on average and 0.13 at most with a cutoff of 600 eV and exact projectors (9 holes, in r²SCAN). No shift of a surface species from a free molecule was checked against measurements, and such a one also has the error of the face's vacuum level. The lines are for this coverage, and include the field of the species in the other cells. In three PBEsol tests outside metals, a quarter of the coverage moved a line by 0.14 to 0.37 eV, or 14 to 27% of the species' change to the vacuum level. A line also depends on its structure: bonds 0.02 Å shorter moved one molecule's Hf 4f by 0.22 eV.", "substrate": {"about": "Its own lines are of a hole on one atom near the clean slab's middle, which is only 5 Å under its outermost atoms, moved by their initial-state shifts to the mean of that element's atoms there.", "binding_energy_eV": {"Si 2p3/2": {"r²SCAN": 103.62, "HSE06": 103.79, "PBEsol": 103.75}}, "electronic_permittivity_in_the_slab's_middle_in_r²SCAN": 11.0, "change_of_the_vacuum_level_from_the_clean_face's_in_r²SCAN_eV": 1.35}, "lines": [{"line": "Hf 4f7/2", "atom": "Hf1", "which_is": "Hf in HfCl4, bonded to 4 Cl, and to 2 O of the surface", "atoms_like_it_with_itself": 1, "bond_lengths_ang": {"Cl": [2.32, 2.34, 2.46, 2.49], "surface O": [2.2, 2.32]}, "height_over_the_clean_face's_outermost_heavy_atom_ang": 1.6, "doubt": "Its energy was slow to settle, probably as electrons drifted into a level that the hole pulls down. So every functional's value may include some or all of that transfer, and a measured line may be split, or lie higher. ", "binding_energy_eV": {"r²SCAN": 21.86, "HSE06": 21.91, "PBEsol": 21.45}, "shifts": [{"from": "free HfCl4's Hf bonded to 4 Cl", "eV": {"r²SCAN": -2.4, "HSE06": -2.36, "PBEsol": -2.43}, "initial-state_part_in_r²SCAN_eV": -0.87, "final-state_part_in_r²SCAN_eV": -1.53}], "in_r²SCAN": {"bader_charge_without_and_with_the_hole_e": [2.47, 2.46], "species'_gain_of_bader_electrons_with_the_hole": 0.33, "correction_for_the_hole's_images_already_included_eV": 3.08}}, {"line": "Cl 2p3/2", "atom": "Cl2", "which_is": "Cl in HfCl4, bonded to Hf", "atoms_like_it_with_itself": 4, "bond_lengths_ang": {"Hf": [2.34]}, "height_over_the_clean_face's_outermost_heavy_atom_ang": 2.8, "binding_energy_eV": {"r²SCAN": 203.26, "HSE06": 203.27, "PBEsol": 203.28}, "shifts": [{"from": "free HfCl4's Cl bonded to Hf", "eV": {"r²SCAN": -2.87, "HSE06": -2.88, "PBEsol": -2.85}, "initial-state_part_in_r²SCAN_eV": -1.61, "final-state_part_in_r²SCAN_eV": -1.26}], "in_r²SCAN": {"bader_charge_without_and_with_the_hole_e": [-0.6, 0.1], "species'_gain_of_bader_electrons_with_the_hole": 0.15, "range_of_the_like_atoms'_initial-state_shifts_from_this_one_eV": [-0.08, 0.18], "correction_for_the_hole's_images_already_included_eV": 3.27}}, {"line": "O 1s", "atom": "O3", "which_is": "surface O bonded to H and Si, and to Hf of the species", "atoms_like_it_with_itself": 2, "bond_lengths_ang": {"H": [0.97], "Si": [1.74], "species Hf": [2.32]}, "height_over_the_clean_face's_outermost_heavy_atom_ang": 0.0, "binding_energy_eV": {"r²SCAN": 537.15, "HSE06": 537.16, "PBEsol": 537.05}, "in_r²SCAN": {"bader_charge_without_and_with_the_hole_e": [-1.48, null], "correction_for_the_hole's_images_already_included_eV": 2.79}}], "agreement_of_the_functionals": {"shifts_whose_sign_they_agree_on": 2, "shifts_whose_sign_they_disagree_on": 0, "their_mean_span": "0.05 eV, or 2% of the shifts' mean size"}, "clean_face's_top_atoms'_binding_energies_in_r²SCAN_eV": ["O bonded to H and Si, 0.0 Å deep: 536.43"], "structure": {"about": "In Å, with z along the outward normal. The atoms with lines are numbered, and the rest of the species and the slab's nearest atoms follow.", "cell_ang": [[11.531, 0.0, 0.0], [-5.766, 9.986, 0.0], [0.0, 0.0, 24.0]], "atoms": ["Hf1 0.00 0.00 0.00", "Cl2 -1.96 0.47 1.20", "O3 -1.15 1.18 -1.64", "Cl 1.03 2.23 0.13", "Cl -0.78 -2.30 -0.51", "Cl 1.47 -0.76 1.63", "H -1.97 1.50 -1.22", "Si -0.97 1.59 -3.32", "H -2.78 -1.79 -1.04", "O 1.23 -0.63 -1.72", "H 2.85 1.83 -1.07", "H -0.85 -4.60 -0.97", "H 0.88 4.30 -1.04", "H 2.07 -0.08 -1.68", "O -3.40 -1.44 -1.71", "O 3.16 1.22 -1.75", "Si -0.99 -0.59 -4.11", "O -0.90 -5.34 -1.59", "O 0.95 5.12 -1.56", "Si -2.83 2.84 -4.05", "Si 1.05 -1.40 -3.29", "Si 1.01 2.75 -3.94", "O -4.68 1.67 -1.64"]}, "run_times": ["the ground state of a slab in VASP, in PBEsol and then r²SCAN, with its answer to a field (86 atoms): 720 s on 16 vCPUs (AMD EPYC).", "the ground state of a slab in VASP, in PBEsol and then r²SCAN and then HSE06 (86 atoms): 803 s on 16 vCPUs (AMD EPYC).", "a core hole of a slab in VASP, in PBEsol and then r²SCAN, 3 runs (86 atoms): 452 to 501 s each on 16 vCPUs (AMD EPYC, Intel Xeon).", "a core hole of a slab in VASP, in PBEsol and then r²SCAN and then HSE06, 3 runs (86 atoms): 543 to 824 s each on 16 vCPUs (AMD EPYC, Intel Xeon)."]}